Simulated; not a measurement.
{"formula": "La2OTe2", "space_group": "Ibam", "property": "Seebeck coefficient against doping and temperature", "of": {"carriers": "holes"}, "method": {"name": "Boltzmann equation at a constant relaxation time, on HSE06's bands with spin–orbit coupling, as our own script fitted them to its levels and r²SCAN's", "program": "The DFT code and BoltzTraP2 26.3.1", "known_error": "In our tests on 16 doped crystals with gaps under 1 eV in r²SCAN, it missed 66 measured coefficients by 20 μV/K in the median, and nine in ten by under 70."}, "notes": ["BoltzTraP2 interpolated the bands from 112 k-points that symmetry leaves distinct, and misses further points near the edges by about 1 meV.", "The undoped values hang on the gap, and the coefficient above all on the assumption that electrons and holes have the same relaxation time. At 300 and 600 K they hold only for a perfect crystal, since a real one's defects can outnumber so few carriers. At 300 K the coefficient can be tens of μV/K off, since the sums count no state over 18 kT from the Fermi level.", "Each mass is that of one parabolic band with as many holes and the same conductivity or Seebeck coefficient. Those are of the holes alone, and count the undoped crystal's own among them.", "The values without an axis are for grains of all orientations side by side.", "While one sign of carrier conducts, the coefficient depends on how the relaxation time changes with energy, and not on its length. The second set of values has scattering in proportion to the density of states, which in doped crystals missed measurements by more, nearly always falling short, and sometimes had the wrong sign.", "Doping only moves the Fermi level in the static crystal's bands, which is crude at 10²¹ per cm³. Phonon drag and polarons are left out, and whether the crystal can be so doped or so heated isn't calculated.", "The remaining notes are on the crystal's structure and ground state.", "Without spin–orbit coupling, a narrow gap in r²SCAN+rVV10 of a compound of Sb, Te, Hg or Tl can be too wide as well as too narrow.", "With spin–orbit coupling a gap in r²SCAN+rVV10 is usually too narrow, so it needn't be nearer the real one than the gap without."], "caution": "Some of these results are doubtful; see the notes after them.", "structure": {"cell": {"a": 6.837, "b": 12.998, "c": 6.313}, "sites": [["La", "8j", 0.1872, 0.0998, 0], ["O", "4a", 0, 0, 0.25], ["Te", "8j", 0.1719, 0.3521, 0]], "relaxed_in": "r²SCAN+rVV10", "starting_structure": "a calculated one from the Alexandria database"}, "values": {"net_doping_per_cm3": [1e+18, 1e+19, 1e+20, 1e+21], "seebeck_coefficient_microvolt_per_K": {"300 K": [379, 192, 63, 27], "600 K": [471, 286, 125, 52], "900 K": [159, 341, 179, 74]}, "seebeck_coefficient_with_scattering_by_density_of_states_microvolt_per_K": {"300 K": [320, 139, 22, -4], "600 K": [401, 218, 58, -3], "900 K": [40, 256, 95, 0]}, "seebeck_coefficient_by_axis_microvolt_per_K": {"a": {"300 K": [375, 188, 63, 32], "600 K": [472, 284, 128, 60], "900 K": [253, 349, 187, 81]}, "b": {"300 K": [385, 198, 72, 20], "600 K": [475, 300, 142, 41], "900 K": [-38, 345, 196, 61]}, "c": {"300 K": [380, 192, 61, 27], "600 K": [470, 282, 118, 53], "900 K": [201, 336, 170, 75]}}, "conductivity_over_relaxation_time_1e18_per_ohm_m_s": {"300 K": [0.072, 0.7, 5.4, 31], "600 K": [0.061, 0.59, 5.0, 30], "900 K": [0.12, 0.51, 4.4, 28]}, "conductivity_over_relaxation_time_by_axis_1e18_per_ohm_m_s": {"a": {"300 K": [0.06, 0.58, 4.2, 29], "600 K": [0.05, 0.48, 4.0, 28], "900 K": [0.084, 0.42, 3.6, 26]}, "b": {"300 K": [0.03, 0.3, 2.6, 20], "600 K": [0.028, 0.27, 2.5, 18], "900 K": [0.079, 0.26, 2.3, 16]}, "c": {"300 K": [0.13, 1.2, 9.3, 44], "600 K": [0.11, 1.0, 8.4, 43], "900 K": [0.18, 0.86, 7.3, 41]}}, "undoped_seebeck_coefficient_microvolt_per_K": {"300 K": -39, "600 K": -62, "900 K": -72}, "undoped_seebeck_coefficient_with_scattering_by_density_of_states_microvolt_per_K": {"300 K": -137, "600 K": -147, "900 K": -155}, "undoped_seebeck_coefficient_by_axis_microvolt_per_K": {"a": {"300 K": 217, "600 K": 81, "900 K": 42}, "b": {"300 K": -541, "600 K": -329, "900 K": -254}, "c": {"300 K": 91, "600 K": 15, "900 K": -20}}, "undoped_conductivity_over_relaxation_time_1e18_per_ohm_m_s": {"300 K": 1.2e-05, "600 K": 0.0092, "900 K": 0.11}, "undoped_conductivity_over_relaxation_time_by_axis_1e18_per_ohm_m_s": {"a": {"300 K": 7.9e-06, "600 K": 0.0061, "900 K": 0.072}, "b": {"300 K": 8.7e-06, "600 K": 0.0073, "900 K": 0.092}, "c": {"300 K": 1.8e-05, "600 K": 0.014, "900 K": 0.17}}, "undoped_carriers_of_each_sign_per_cm3": {"300 K": 76000000000000.0, "600 K": 6.8e+16, "900 K": 9e+17}, "fermi_level_below_the_valence_band_top_eV": {"300 K": [-0.05, 0.02, 0.16, 0.47], "600 K": [-0.16, -0.03, 0.13, 0.46], "900 K": [-0.27, -0.12, 0.09, 0.44]}, "conductivity_mass_in_electron_masses": {"300 K": [0.39, 0.4, 0.52, 0.92], "600 K": [0.46, 0.48, 0.57, 0.95], "900 K": [0.55, 0.56, 0.64, 1.0]}, "seebeck_mass_in_electron_masses": {"300 K": [0.41, 0.42, 0.46, 0.91], "600 K": [0.45, 0.45, 0.51, 0.89], "900 K": [0.51, 0.52, 0.58, 0.85]}, "highest_power_factor_over_relaxation_time_1e10_W_per_m_K2_s": {"300 K": 2.8, "600 K": 8.9, "900 K": 17}, "doping_at_that_power_factor_per_cm3": {"300 K": 2e+19, "600 K": 6e+20, "900 K": 5e+20}, "seebeck_coefficient_at_that_power_factor_microvolt_per_K": {"300 K": 139, "600 K": 67, "900 K": 101}, "with_a_coefficient_of_at_least_100_microvolt_per_K": {"highest_power_factor_over_relaxation_time_1e10_W_per_m_K2_s": {"600 K": 7.8}, "doping_at_that_power_factor_per_cm3": {"600 K": 2e+20}, "seebeck_coefficient_at_that_power_factor_microvolt_per_K": {"600 K": 101}}, "gap_of_these_bands_eV": 0.59}, "ground_state": {"method": "r²SCAN+rVV10", "program": "dft", "energy_above_hull_meV_per_atom": 45, "magnetic_order": "none"}, "notes_on_the_results": {"notes": ["The bands are r²SCAN's, corrected by a fit to HSE06's own levels at 36 k-points. Near the edges the fit misses a point that is left out of it by about 1 meV, on average.", "The bands have a gap of 0.59 eV, against a gap of 0.38 eV in r²SCAN with spin–orbit coupling. HSE06 places f bands only roughly, so these results would be unreliable if the narrow f bands of La lay near a band edge, which this calculation doesn't tell.", "Within 0.3 eV of their top, the valence bands have maxima at Γ (one valley) and at Γ (one valley, 0.28 eV lower).", "The undoped crystal's own electrons and holes change the coefficient by 10 μV/K or more up to 10¹⁹ per cm³ at 900 K, and the second set's often at heavier doping and lower temperature too. Those values hang on the gap, and on giving electrons and holes the same relaxation time.", "The highest power factor is sought among the dopings of 10¹⁷ to 10²¹ per cm³ that give the coefficient the carriers' own sign, and leave the Fermi level within 0.5 eV of the gap. At 600 K its coefficient is under 100 μV/K in size, so the carriers' own conduction of heat would leave a poor thermoelectric."]}, "run_times": {"this_property": ["r²SCAN single point, 2 runs (10 atoms): 8 s (32 k-points) and 15 s (128 k-points) on 4 vCPUs (AMD EPYC).", "r²SCAN single point with band energies (10 atoms, 75 k-points, bands at 95 k-points): 11 s on 16 vCPUs (AMD EPYC).", "r²SCAN single point with band energies (10 atoms, 75 k-points, bands at 8 k-points): 12 s on 4 vCPUs (AMD EPYC).", "r²SCAN+SOC single point with band energies, 5 runs (10 atoms, 75 k-points): from 13 s (bands at 4 k-points) to 43 s (bands at 66 k-points) on 16 vCPUs (Intel Xeon), summing to 2.2 min.", "Gaussian-process model of a hybrid's correction to the bands, 3 runs: 1 to 2 s each on 4 vCPUs (AMD EPYC), summing to 5 s.", "HSE06+SOC single point with band energies, 2 runs (10 atoms, 16 k-points, light settings): 2.3 min (bands at 18 k-points) and 2.7 min (bands at 12 k-points) on 16 vCPUs (Intel Xeon).", "BoltzTraP2, band interpolation and Boltzmann transport (10 atoms, 4 bands, 112 irreducible k-points): 3 s on 4 vCPUs (AMD EPYC).", "BoltzTraP2, band interpolation and search for valleys (10 atoms, 4 bands, 112 irreducible k-points): 3 s on 4 vCPUs (AMD EPYC).", "Together these used 2.0 vCPU-hours."]}}